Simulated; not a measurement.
{"formula": "Sc7C5", "space_group": "C2/m", "property": "optical response and colour of a metal", "method": {"name": "r²SCAN", "program": "dft", "known_error": "In our tests on 21 metals, its reflectance near 633 nm missed the measured one by 4 percentage points in the median, but by 19 to 28 in copper, TiN and AuAl₂, and in an earlier test by 38 in VN."}, "notes": ["The spectrum is that of independent particles, without local fields or spin–orbit coupling. The free electrons' damping isn't calculated, but taken as 0.1 eV. The transitions between bands are smeared by 0.1 eV, and their lifetimes, which would smooth peaks and dips, are left out.", "A reflectance is a flat surface's at normal incidence, and the colour is that of its mirror reflection in daylight. They and ε are means over polarisations. The film is free-standing and has that mean ε, and the sunlight is AM1.5G. The sphere is far smaller than the wavelength, and a value for a range is a mean over photon energy.", "The lowest plasmon is taken as the first energy at which ε₁ rises through zero with an ε₂ under 2, or under 5 if that zero is sharp. The strongest peak of energy loss can lie far higher. Over 8 eV ε₁ often grazes zero, so the plasmon can be many eV wide, and another zero could have counted. Its energy hasn't been tested against measurement."], "values": {"unscreened_plasma_energy_of_free_electrons_eV": 1.8, "least_unscreened_plasma_energy_over_polarisations_eV": 1.36, "polarisation_of_plasmon_and_onset": "in the direction in which the crystal conducts best", "lowest_plasmon_eV": 10.85, "interband_onset_eV": null, "reflectance_percent": {"450 nm": 40, "550 nm": 40, "633 nm": 40, "650 nm": 40}, "permittivity_at_633_nm": {"ε1": 11, "ε2": 11}, "interband_ε2": {"0.5 eV": 13, "0.75 eV": 5.7, "1 eV": 5.5, "1.25 eV": 8.5, "1.5 eV": 10, "2 eV": 11, "3 eV": 11, "5 eV": 7.5}, "colour_CIELAB": {"L*": 70, "a*": 0, "b*": 0, "C*": 0}, "sunlight_absorbed_by_an_opaque_piece_percent": 61, "daylight_through_a_10_nm_film_percent": 33, "width_of_hyperbolic_range_eV": 0.0, "absorption_of_a_small_sphere_in_water_um2_per_um3": {"400 to 700 nm": 12, "700 to 1350 nm": 3.8}, "mean_interband_ε2_from_800_to_2500_nm": 7.7}, "structure": {"cell": {"a": 10.917, "b": 3.316, "c": 9.795, "beta": 106.17}, "sites": [["Sc", "2a", 0, 0, 0], ["Sc", "4i", 0.1511, 0, 0.5542], ["Sc", "4i", 0.2347, 0, 0.8642], ["Sc", "4i", 0.4541, 0, 0.714], ["C", "2d", 0, 0.5, 0.5], ["C", "4i", 0.1913, 0, 0.309], ["C", "4i", 0.3849, 0, 0.0746]], "relaxed_in": "r²SCAN", "starting_structure": "a calculated one from the Alexandria database"}, "ground_state": {"method": "r²SCAN", "program": "dft", "energy_above_hull_meV_per_atom": 83, "magnetic_order": "none"}, "notes_on_the_results": {"notes": ["The free electrons' plasma energy is 1.80 eV (2.3 along b, 1.7 at 33° from a and 1.4 at 49° from c). The plasmon is given for light polarised in the direction in which the crystal conducts best. That polarisation's ε₁ first rises through zero at 0.71 eV, but with an ε₂ of 11 that is too damped to count as a plasmon. The lowest zero that is sharp, or has little loss, is the plasmon at 10.85 eV.", "Up to 8 eV, the mean ε₂ of the transitions between bands has a local peak of 13 at 2.6 eV. For light polarised in the direction in which the crystal conducts best, the ε₂ of the transitions between bands is already over 1 at 0.3 eV, the lowest energy that is looked at, so no onset is given. A clear window, in which it stays under 1 just above the plasmon, is looked for only where the plasmon lies under 5 eV.", "At 633 nm, depending on the polarisation, the reflectance runs from 36 to 43%, a contrast of 7 points.", "The absorption of a small sphere of it in water has no strong, clear peak between 0.5 and 5 eV, but rises to 50 μm² per μm³ by 5 eV. The sphere's plasmon needs ε₁ near −3.5 and a small ε₂.", "From 5.43 eV to 6.52 eV, ε₁ is negative for one polarisation and positive for another, and that is the widest of several such stretches. But to count as hyperbolic it has to be larger in size than ε₂ in both, and no such range is 0.05 eV wide. Within that stretch it comes nearest at 6.42 eV, where ε is −0.48 + 6.1i nearly perpendicular to the ab plane and 0.68 + 8.6i at 4° from a."]}, "run_times": {"this_property": ["r²SCAN single point with independent-particle optics (12 atoms, 400 k-points, 88 empty bands): 9.9 min on 16 vCPUs (AMD EPYC)."]}}